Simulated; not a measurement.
{"formula": "Pr3UO6Cl3", "space_group": "P6_3/m", "property": "vacancy", "of": {"defect": "U vacancy", "charge": 0}, "method": {"name": "r²SCAN supercell, relaxed in a fixed cell", "program": "our DFT code", "known_error": "In 25 pure metals the vacancy's energy was 0.3 eV from the measured one on average and up to 1.1 eV off, and five vacancies other than O's in compounds with a gap were 0.2 to 1.1 eV too low; no alloy or metallic compound was checked, and of magnetic compounds only two oxides, whose O vacancies were 0.3 and 0.9 eV too high."}, "notes": ["It is in a supercell of 78 atoms that repeats every 11.0 Å.", "The 4f electrons of Pr are held in the core, so a vacancy's electrons or holes can't change their number here. If they do in the real crystal, the vacancy takes less energy.", "In the compound the chemical potential of U is at most its element's, and wherever it is lower, the vacancy costs less by as much.", "Only the neutral defect was calculated, though in a crystal with a gap a charged one may cost less.", "The values leave out spin–orbit coupling.", "The remaining notes are on the crystal's structure and ground state.", "Pr is calculated as trivalent, with its 4f electrons held in the core, so their moment and levels are left out. Its PAW file is pslibrary's, regenerated with an added f projector that was set by agreement with VASP.", "Pr's filled 4f level can really lie above the anions' bands, and narrow the gap greatly.", "Where empty 5f levels set the gap, that in r²SCAN can be far narrower than a hybrid functional's, and we haven't tested it against measurement.", "With spin–orbit coupling a gap in r²SCAN is usually too narrow, so it needn't be nearer the real one than the gap without.", "The ground state's values with spin–orbit coupling are our DFT code's without it, plus the changes that VASP finds in r²SCAN, since our DFT code can't add it with our PAW files that hold 4f electrons in the core."], "caution": "Some of these results are doubtful; see the notes after them.", "values": {"formation_energy_with_its_atom_put_in_its_element_eV": 17.31, "the_same_with_no_atom_moved_eV": 20.87, "element_as": "α-U (space group Cmcm)", "change_of_net_moment_without_4f_moments_muB": 0.0}, "structure": {"cell": {"a": 9.475, "c": 5.587}, "sites": [["Pr", "6h", 0.4042, 0.0908, 0.25], ["U", "2c", "1/3", "2/3", 0.25], ["O", "12i", 0.1521, 0.517, 0.0074], ["Cl", "6h", 0.0581, 0.8099, 0.25]], "relaxed_in": "r²SCAN", "starting_structure": "a calculated one from the Materials Project"}, "ground_state": {"method": "r²SCAN", "program": "our DFT code", "energy_above_hull_meV_per_atom": 0, "magnetic_order_without_4f_moments": "none"}, "notes_on_the_results": {"notes": ["Those differ slightly, which adds to the error of any difference between the runs, and can by itself fail a check.", "Relaxing moves the nearest atoms: 6 O by between 0.31 Å inwards and 0.38 Å outwards. That counts only the distance from the site, and the whole move is up to 0.86 Å. The distances that shorten by 0.4 Å or more, to under 3.6 Å, are 2 O–O from 2.75 to 1.33 Å, 4 O–Pr from 4.23 to 3.44 Å, 2 O–O from 3.98 to 3.30 Å, 2 O–O from 3.98 to 3.44 Å and 3 O–O from 3.96 to 3.54 Å.", "Some of its spins oppose each other, with up to 0.3 μB on one atom. The crystal's gap in r²SCAN is 1.72 eV, and the vacancy leaves 2.0 empty states in it, about 0.9 eV above the valence band.", "A learned potential (PET-OMat) gave DFT its first guess. It also pushed the atoms around this vacancy to look for other minima, and the lowest that it reached in that way led DFT to a higher form. Six further starting structures for DFT had a new bond or two between the vacancy's anions, or one anion moved into the empty site. One of the first kind gave the lowest form, though those anions moved apart again. Also relaxed: the same site from a pushed guess, 0.54 eV higher (its largest move is O's 1.47 Å and its shortest new contact is O–O at 1.44 Å); the same site from a starting structure with an anion in the empty site, 0.61 eV higher (its largest move is O's 1.84 Å and its shortest new contact is O–O at 1.38 Å); the same site from a starting structure with bonded anions, 0.63 eV higher (its largest move is O's 1.50 Å, its shortest new contact is O–O at 1.35 Å and its highest filled level lies about 0.6 eV above the valence band); the same site from a starting structure with bonded anions, 0.74 eV higher; the same site from a starting structure with bonded anions, 0.79 eV higher; the same site from the undistorted crystal, 2.50 eV higher.", "The remaining notes are on the crystal's structure and ground state.", "The ground state's band edges weren't searched for again with spin–orbit coupling, so its gap with that may be too wide."]}, "run_times": {"this_property": ["The learned potential PET-OMat, relaxations of a supercell with a vacancy (77 atoms, 1 defect position): 56 s on 16 vCPUs (AMD EPYC).", "Our DFT code, r²SCAN relaxation in a fixed cell, 13 runs (2×2×2 k-mesh): from 38 s (77 atoms, 8 steps) to 6.2 min (77 atoms, spin-polarised, 10 steps) on 16 vCPUs (Intel Xeon), summing to 43 min.", "Our DFT code, r²SCAN single point, 21 runs (77 atoms, spin-polarised): from 49 s (2×2×2 k-mesh) to 7.5 min (3×3×3 k-mesh) on 16 vCPUs, summing to 41 min.", "Our DFT code, r²SCAN single point, 2 runs (26 atoms): 22 s (24 k-points) and 35 s (81 k-points) on 4 vCPUs (Intel Xeon).", "Our DFT code, r²SCAN single point (77 atoms, 2×2×2 k-mesh, spin-polarised): 4.9 min on 16 vCPUs (Intel Xeon).", "Together these used 24 vCPU-hours.", "Its runs, timed or not, include those on the perfect crystal, but not any shared ones behind its element's energy."]}}